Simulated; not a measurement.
{"material": "A free film of antipolar orthorhombic (Pbca) Hf0.5Zr0.5O2 with (211) faces, 5 layers of cations thick, at -3% biaxial strain, bare", "series": ["A free film of antipolar orthorhombic (Pbca) Hf0.5Zr0.5O2 with (211) faces, 5 layers of cations thick, bare. What changes is the strain.", "A free film of Hf0.5Zr0.5O2 with faces that come from the fluorite cube's {111}, 5 layers of cations thick, at -3% biaxial strain, bare. What changes is the phase and its face.", "A free film of a compound in the phase antipolar orthorhombic (Pbca) with (211) faces, 5 layers of cations thick, at -3% biaxial strain, bare. What changes is the compound."], "method": "Plane-wave PAW DFT in VASP 6.6.1, with static nuclei and a 600 eV cutoff, on a neutral periodic film of Zr20Hf20O80 with 14 Å of vacuum and a dipole correction. It was cut from the crystal's r²SCAN+rVV10 structure (indexed on a cell of 10.023, 5.238 and 5.063 Å at 90.0°, 90.0° and 90.0°), with a face of 7.067 × 12.019 Å at 88.9°. Hf and Zr fill alternate planes, which cross the film. Energies are on a 1×1 k-mesh that is shifted off Γ. Levels are on a 2×2 one with Γ, which can miss a band's edge, and so are HSE06's energies, as differences from r²SCAN+rVV10's. One-shot HSE06 is HSE06's energy and levels on r²SCAN+rVV10's orbitals, without self-consistency. There is no vibrational energy, substrate or electrode. The learned potential PET-MAD, with an electrostatic term of ours, relaxed 794 arrangements of a face on 1 cut between the layers of cations, with the inside held, and then 27 whole films. It also relaxed 7 starts made from the forms that like films take at another thickness or strain, in a smaller cell or in a like compound, or from its own with Hf and Zr exchanged. With steps from PET-MAD, r²SCAN+rVV10 relaxed 3 structures, and this is the lowest that keeps the phase. The others ended +0.01 and +0.02 eV from it. No larger cell was searched, and no other phase unless this film or a like one fell into it. Every atom was free, with no symmetry. The other functionals' values are single points on that structure and on its crystal's. By our own marks, a film keeps its phase if at most a twentieth of its middle layers' bonds break, as few are new, and as vectors they lie within 0.35 Å of the crystal's on average. A bond that moves by over 1.2 Å counts as broken.", "known_errors": ["r²SCAN+rVV10's bare surface energies, as means over Wulff shapes, against 17 measured on oxides, nearly all by calorimetry on powders: 28% off on average (our mark is 25%), and 7 are too large in size; the changes between them are 79% off (mark 50%), and 37 of 49 go the right way. This missed our marks. The measurements disagree too: monoclinic ZrO2 has 3.45 J/m² by its heat of solution (Radha et al., 2009), and 1.93 by that of adsorbing water (Drazin and Castro, 2015).", "r²SCAN+rVV10's shifts of the outer atoms, against 18 from diffraction on TiO2, Al2O3, MgO and ZnO: 64% off on average (our mark is 40%), and 12 are too large in size; 16 of 18 have the right sign. This missed our marks.", "The crystals' ionisation energies in HSE06, one-shot or self-consistent, against 9 from photoemission on oxides and GaN: 7% off on average (our mark is 10%), and 3 are too large in size; the changes between them are 71% off (mark 50%), and 24 of 27 go the right way. This missed our marks.", "A search with twice the effort, from another seed, found a lower form, by over 0.02 J/m², in 0 of 40 bare films that keep their phase. The largest gain was 0.00 J/m², or 0% of their mean surface energy.", "The records give the forms so found, but a film with no such start may have missed as much.", "In PBEsol, Quantum ESPRESSO's energies for each area differ from VASP's by 1.1% on average, in 82 of our bare films.", "On average over the 306 of our bare Hf0.5Zr0.5O2 films that had both, one-shot HSE06 differs from self-consistent HSE06 by 0.2% in the energy for each area, +0.05 eV (+0.6%) in the ionisation energy and +0.13 eV (+2.4%) in the gap."], "thickness_at_the_crystal's_density_nm": 1.51, "r²SCAN+rVV10_phase": "Of the 106 bonds that its middle has as cut, it has broken 0, and it has made 0 new. As vectors they lie 0.07 Å from the crystal's. The coordination there is 6.7. So it keeps its phase.", "energies": {"about": "The film's energy over that of its crystal under the same strain, for the area of its two faces, so it's their mean.", "surface_energy_J_per_m2": {"r²SCAN+rVV10": 1.391, "r²SCAN": 1.122, "PBEsol": 1.067, "LDA": 1.339, "one-shot HSE06": 1.008, "spread_as_percent_of_the_main_value": 28}, "the_compound's_usual_phase": "monoclinic (P2₁/c)", "the_film's_energy_over_that_phase's_crystal_meV_per_cation": {"r²SCAN+rVV10": 477.0, "r²SCAN": 436.7, "PBEsol": 399.5, "LDA": 419.6, "one-shot HSE06": 407.9}, "its_own_crystal's_part_of_that_meV_per_cation": {"r²SCAN+rVV10": 108.2, "r²SCAN": 139.4, "PBEsol": 116.7, "LDA": 64.8, "one-shot HSE06": 140.7}}, "r²SCAN+rVV10_stress": {"about": "The film's stress beyond its crystal's, as the mean of its two faces. It's positive where a face would shrink, and x is along the cell's first axis.", "surface_stress_N_per_m": {"xx": 4.69, "yy": 6.73, "xy": -0.22}, "the_crystal's_own_GPa": {"xx": -14.46, "yy": -14.78, "xy": -1.35}}, "levels_eV": {"the_top's_vacuum_over_the_bottom's": {"r²SCAN+rVV10": 0.67, "r²SCAN": 0.67, "PBEsol": 0.61, "LDA": 0.61}, "about_the_edges": "Against the vacuum beside each face. The film's own edges are its last filled and first empty levels, wherever in the film they lie. The crystal's edges are those of the bulk, placed by the mean potential at the middle layers' cations, so they leave out surface states and confinement.", "the_film's_own_edges": {"r²SCAN+rVV10": {"top": {"ionisation_energy": 7.32, "electron_affinity": 3.21}, "bottom": {"ionisation_energy": 6.65, "electron_affinity": 2.54}, "gap": 4.11}, "one-shot HSE06": {"top": {"ionisation_energy": 8.06, "electron_affinity": 2.74}, "bottom": {"ionisation_energy": 7.4, "electron_affinity": 2.07}, "gap": 5.32}}, "the_crystal's_edges": {"r²SCAN+rVV10": {"top": {"ionisation_energy": 7.72, "electron_affinity": 3.19}, "bottom": {"ionisation_energy": 7.05, "electron_affinity": 2.52}, "gap": 4.53}, "one-shot HSE06": {"top": {"ionisation_energy": 8.48, "electron_affinity": 2.73}, "bottom": {"ionisation_energy": 7.81, "electron_affinity": 2.07}, "gap": 5.75}}}, "r²SCAN+rVV10_structure": {"about": "Coordinations are Hoppe's effective ones, with their weighted bond lengths. An anion's charge is Bader's, with its hydrogens'. A face's anions are those down to 1.2 Å under its outer layer of cations.", "space_group_within_0.05_A": "P1", "its_cut_leaves_two_like_faces": true, "the_crystal": {"coordination": 6.8, "bond_A": 2.117, "bader_charge_e": 2.66, "anions": ["8 O on 3 cations at 2.09 Å, -1.33 e", "8 O on 4 cations at 2.15 Å, -1.33 e"]}, "layers_of_cations_from_the_top": {"coordination": [5.8, 6.8, 6.7, 6.8, 5.8], "bond_A": [2.098, 2.116, 2.117, 2.125, 2.099], "bader_charge_e": [2.63, 2.66, 2.66, 2.66, 2.63]}, "spacings_between_them_A": [3.041, 3.025, 3.033, 3.086], "their_changes_from_the_crystal's_percent": [0.7, 0.2, 0.4, 2.2], "each_face's_anions_and_any_foreign_ones_inside": {"top": ["3 O on 2 cations at 1.98 Å, -1.26 e", "8 O on 3 cations at 2.13 Å, -1.33 e", "4 O on 4 cations at 2.16 Å, -1.34 e"], "bottom": ["2 O on 2 cations at 2.00 Å, -1.26 e", "8 O on 3 cations at 2.14 Å, -1.33 e", "5 O on 4 cations at 2.17 Å, -1.35 e"]}, "cell_A": [[7.067, 0.0, 0.0], [0.24, 12.017, 0.0], [0.0, 0.0, 28.7]], "fractional_positions": {"O": "0.9762 0.9155 0.7558; 0.3636 0.8140 0.7499; 0.0668 0.3301 0.7481; 0.2340 0.0991 0.7472; 0.7015 0.5770 0.7425; 0.7266 0.1158 0.7412; 0.2143 0.5960 0.7388; 0.4767 0.3365 0.7270; 0.7241 0.7787 0.7211; 0.4744 0.9944 0.6937; 0.9675 0.5009 0.6892; 0.4620 0.5231 0.6805; 0.9639 0.0335 0.6801; 0.1029 0.7830 0.6788; 0.8296 0.2841 0.6775; 0.2180 0.2052 0.6709; 0.4702 0.7402 0.6517; 0.8372 0.6512 0.6434; 0.5750 0.1550 0.6433; 0.7267 0.9129 0.6412; 0.2048 0.4097 0.6392; 0.2232 0.9438 0.6329; 0.7078 0.4400 0.6288; 0.2080 0.6091 0.6157; 0.9616 0.1594 0.5986; 0.4657 0.3300 0.5867; 0.9596 0.8211 0.5848; 0.9655 0.3586 0.5782; 0.4531 0.8550 0.5765; 0.3374 0.1120 0.5726; 0.5836 0.6177 0.5703; 0.7069 0.0171 0.5645; 0.9548 0.5786 0.5464; 0.3150 0.4773 0.5392; 0.0824 0.9762 0.5369; 0.2143 0.7389 0.5347; 0.6957 0.2360 0.5346; 0.2006 0.2671 0.5244; 0.7109 0.7726 0.5240; 0.6992 0.4378 0.5150; 0.4492 0.9865 0.4937; 0.9543 0.1544 0.4828; 0.4533 0.6486 0.4782; 0.4539 0.1880 0.4726; 0.9445 0.6829 0.4683; 0.0593 0.4461 0.4660; 0.8269 0.9420 0.4653; 0.1952 0.8422 0.4575; 0.4406 0.4215 0.4466; 0.7929 0.3040 0.4388; 0.5502 0.8120 0.4304; 0.1887 0.0619 0.4295; 0.7139 0.5651 0.4259; 0.6780 0.0935 0.4180; 0.2038 0.5941 0.4175; 0.1727 0.2649 0.4115; 0.9365 0.8184 0.3882; 0.4405 0.9825 0.3727; 0.4910 0.3023 0.3714; 0.9743 0.4792 0.3701; 0.9474 0.0207 0.3670; 0.4592 0.5162 0.3601; 0.2812 0.7526 0.3588; 0.6665 0.6960 0.3553; 0.8616 0.2550 0.3510; 0.2847 0.1410 0.3301; 0.6933 0.9041 0.3212; 0.2276 0.3892 0.3186; 0.9691 0.6544 0.3168; 0.1769 0.9240 0.3136; 0.7348 0.4241 0.3117; 0.6634 0.1007 0.2973; 0.2385 0.5819 0.2698; 0.4440 0.8181 0.2688; 0.9767 0.1390 0.2641; 0.9447 0.8283 0.2616; 0.6399 0.5974 0.2606; 0.4968 0.3174 0.2598; 0.9902 0.3460 0.2549; 0.3467 0.0884 0.2442", "Hf": "0.9938 0.1839 0.7206; 0.4776 0.6834 0.7183; 0.7566 0.9486 0.7144; 0.2237 0.4374 0.7123; 0.4829 0.0066 0.6162; 0.9758 0.5123 0.6120; 0.2302 0.7743 0.6103; 0.7310 0.2692 0.6084; 0.4657 0.3399 0.5082; 0.9744 0.8350 0.5078; 0.2228 0.0988 0.5045; 0.7238 0.5995 0.5022; 0.9448 0.1666 0.4075; 0.4633 0.6619 0.4031; 0.7063 0.9259 0.3976; 0.2439 0.4196 0.3951; 0.0082 0.4839 0.2973; 0.4374 0.9942 0.2969; 0.1920 0.7531 0.2912; 0.7656 0.2565 0.2854", "Zr": "0.2067 0.9254 0.7174; 0.4604 0.1646 0.7136; 0.9474 0.6678 0.7118; 0.6986 0.4346 0.7033; 0.9530 0.9940 0.6076; 0.4403 0.5009 0.6055; 0.2018 0.2562 0.6028; 0.6950 0.7587 0.6014; 0.9334 0.3275 0.5032; 0.4354 0.8214 0.5019; 0.6865 0.0832 0.4989; 0.1860 0.5825 0.4944; 0.4106 0.1554 0.3971; 0.9322 0.6506 0.3936; 0.1798 0.9105 0.3927; 0.7000 0.4059 0.3887; 0.9173 0.9928 0.2954; 0.7096 0.7413 0.2890; 0.4720 0.4790 0.2882; 0.2352 0.2263 0.2720"}}, "run_times": ["a crystal's r²SCAN+rVV10 relaxation in VASP, with steps from PET-MAD, 3 runs (12 to 24 atoms): 255 to 1,035 s each on 16 vCPUs (AMD EPYC).", "a search of the faces with the learned potential PET-MAD, 2 runs (120 atoms): 745 to 1,907 s each on 16 vCPUs (AMD EPYC, Intel Xeon).", "a film's r²SCAN+rVV10 relaxation in VASP, with steps from PET-MAD, 3 runs (120 atoms): 842 to 1,095 s each on 32 vCPUs (AMD EPYC).", "relaxations with the learned potential PET-MAD, 2 runs (120 atoms): 153 to 180 s each on 8 vCPUs (Intel Xeon).", "a film's single points in VASP, in r²SCAN+rVV10, r²SCAN, PBEsol and the LDA, with Bader's charges by critic2 (120 atoms): 2,270 s on 32 vCPUs (AMD EPYC).", "a film's one-shot HSE06 single point in VASP, after one in r²SCAN+rVV10 (120 atoms): 5,400 s on 32 vCPUs (AMD EPYC).", "a crystal's single points in VASP, in r²SCAN+rVV10, r²SCAN, PBEsol and the LDA, with Bader's charges by critic2, 2 runs (24 atoms): 282 to 374 s each on 8 vCPUs (AMD EPYC, Intel Xeon).", "a crystal's one-shot HSE06 single point in VASP, after one in r²SCAN+rVV10, 3 runs (24 atoms): 281 to 952 s each on 16 vCPUs (AMD EPYC, Intel Xeon).", "a crystal's single points in VASP, in r²SCAN+rVV10, r²SCAN, PBEsol and the LDA, with Bader's charges by critic2, 2 runs (12 to 24 atoms): 322 to 505 s each on 16 vCPUs (AMD EPYC).", "a crystal's one-shot HSE06 single point in VASP, after one in r²SCAN+rVV10 (12 atoms): 210 s on 8 vCPUs (AMD EPYC)."]}